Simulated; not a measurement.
{"material": "ZrO2 with Si on 6.25% of the cation sites, as a (111) film at -2% biaxial strain", "series": ["Fluorite oxides with 2 Si on cation sites, in a cell of 32 formula units, as a (111) film at -2% strain: the host changes", "ZrO2 with 2 Si on cation sites, in a cell of 32 formula units, as a (111) film: the strain changes", "ZrO2 with 2 X on cation sites, in a cell of 32 formula units, as a (111) film at -2% strain: the element X changes", "ZrO2 with n Si on cation sites, in a cell of 32 formula units, as a (111) film at -2% strain: the number n changes"], "method": "Plane-wave PAW DFT in our DFT code, with static nuclei, in a neutral periodic cell of 32 formula units, Zr30Si2O64. Structures were searched with the learned potential PET-MAD, which also proposed the steps, and relaxed on r²SCAN+rVV10's forces at the k-point (¼, ¼, ¼). Values in r²SCAN, PBEsol and LDA are each relaxed again in that functional, on its own lattice, and HSE06's are single points on the r²SCAN+rVV10 structures. Energies, gaps and charges are taken on four k-points that include Γ, after a search for lower electronic states, which also tries spin in the main method, and in the others if the gap is narrow. A gap is between the last filled and the first empty level there, a defect's included. The smooth cutoff is centred at 570 eV, or 510 eV in HSE06. The film is a bulk cell with no surfaces, whose plane is held at this strain from the same composition's stress-free polar phase (positive is tensile). It can stretch and shear out of that plane. The polar phase's long axis is a, its polar and spacer layers alternate along b, and its polar axis is c. Space groups are those of the pure oxides. The starting state was tested for a plateau by relaxing its atoms further, towards 0.001 eV/Å, and then its cell if they moved, and any fall of over 0.5 meV per formula unit was kept. The reversed states and any minimum on a route weren't tested so. The cations are in one fixed quasi-random arrangement. Coordinations are Hoppe's effective ones, with their weighted bond lengths. The dopants' and vacancies' sites aren't searched again in the reversed state, so it can differ in energy. Uniform reversal is a climbing elastic band on which the rows of anions along c are held in step, as is the ions' net shift along a and b. The atoms are otherwise free. A barrier is its top over the starting state. That top wasn't tested for a second unstable direction, so a lower way may lie beside it. The polarisation is half the charge that a reversal moves along c, by Berry phases. Those phases, and the images' and the reversed state's energies, are at (¼, ¼, ¼). The steepest slope is the field along c at which the band's own path would run downhill throughout. Nothing is relaxed in a field, so it only estimates the intrinsic coercive field. Real films switch by nuclei and moving walls, at lower fields. The free path holds no atoms, and its barrier depends on the cell's size. It was searched with PET-MAD, on which its way between the saddles rests. The other methods have only the saddle that is highest in the main one.", "known_errors": ["The checks against measurements give mean differences, for r²SCAN+rVV10 unless another method is named. Our marks were set beforehand. A value's is in brackets, and changes between compositions or stresses have to be within 50% of their size, with 80% going the right way.", "The polarisation by the tetragonal route, against spontaneous ones inferred from Y-doped HfO2 films: 12% off on 3 values (mark 20%). This met our marks.", "That polarisation, against √3 times the remanent one of (111) HfO2 films with Ce, Y or Zr: 2.1 times as large on 5 values (mark 20%); the changes are 46% off; 2 of 2 go the right way. This missed our marks. A remanent value counts only the part of a film that is polar and switches.", "The steepest slope of a uniform reversal's energy against its polarisation, on the route where it's least, against the coercive fields along c of (111) HfO2 films with Ce, Y or Zr: 7.7 times as large on 5 values (mark 50%). This missed our marks. Films switch by nuclei and moving walls.", "Barriers have no measured values. Other dopants weren't checked, nor the effects of vacancies or strain.", "VASP's r²SCAN+rVV10 differs by 4% on 22 barriers (of 74 meV per formula unit on average).", "In undoped crystals, on 24 barriers (of 106 meV per formula unit on average), the differences from the RPA are 5% for r²SCAN+rVV10, 7% for r²SCAN, 5% for PBEsol, 9% for LDA and 12% for HSE06.", "The free path is searched twice, the second time harder, and the lower sound one is kept. ", "Our DFT code warns that the Berry phases' mesh is coarse, but 2×2×4 k-points changed 15 polarisations by 0.3% at most.", "Another quasi-random arrangement of the dopants changed 48 uniform barriers by 11% on average, and 37 meV per formula unit at most."], "doubts": ["Some of these results are doubtful; see the notes after them."], "starting_state": {"r²SCAN+rVV10": {"a_b_c_A": [5.264, 5.016, 5.038], "angles_deg": [88.3, 88.4, 88.5], "volume_per_cation_site_A3": 33.22, "by_element": {"Si": {"coordination": 4.9, "bond_A": 1.734, "bader_charge_e": 3.31}, "Zr": {"coordination": 6.4, "bond_A": 2.119, "bader_charge_e": 2.69}, "O": {"coordination": 3.0, "bond_A": 2.074, "bader_charge_e": -1.36}}, "mean_anion_shifts_from_fluorite_A": {"tetragonal_along_a": 0.379, "polar_along_c": 0.209, "antipolar_along_c": 0.218}, "mean_stress_in_the_plane_GPa": -7.1}, "gap_eV": {"r²SCAN+rVV10": 4.37, "HSE06": 5.51}}, "uniform_reversal": {"by the tetragonal structure": {"motion": "The threefold oxygens go back through their fluorite sites, and the same layers end polar.", "no_band_to_a_reversed_state": "In r²SCAN+rVV10 the reversed state relaxed to a structure nearer to the tetragonal phase. It ended 0.24 Å rms from the pure tetragonal phase, with 0 atoms over 0.7 Å from its sites, and 5% of the way to the antipolar phase.", "barrier_to_the_tetragonal_phase_meV_per_formula_unit": {"r²SCAN+rVV10": 1.2, "HSE06": 1.1}, "r²SCAN+rVV10": {"tetragonal_minimum": "yes", "anions'_mean_travel_against_the_cations_A": 0.209, "effective_charge_of_an_anion_over_that_travel_e": -1.97, "images": {"charge_switched_uC_per_cm2": [0.0, 5.1, 12.2, 18.6, 25.5, 32.4, 39.7], "energy_meV_per_formula_unit": [0.0, 1.3, -3.9, -13.4, -43.3, -64.0, -71.6], "largest_force_left_eV_per_A": 0.03}}, "top": {"r²SCAN+rVV10": {"a_b_c_A": [5.272, 5.021, 5.045], "angles_deg": [88.2, 88.3, 88.4], "volume_per_cation_site_A3": 33.34, "by_element": {"Si": {"coordination": 4.5, "bond_A": 1.715, "bader_charge_e": 3.3}, "Zr": {"coordination": 6.3, "bond_A": 2.119, "bader_charge_e": 2.69}, "O": {"coordination": 3.0, "bond_A": 2.073, "bader_charge_e": -1.36}}, "mean_anion_shifts_from_fluorite_A": {"tetragonal_along_a": 0.372, "polar_along_c": 0.182, "antipolar_along_c": 0.191}, "mean_stress_in_the_plane_GPa": -6.2}, "gap_eV": {"r²SCAN+rVV10": 4.44, "HSE06": 5.57}}}, "with the layers changing roles": {"motion": "The spacer layers turn polar as the polar ones turn into spacers. Halfway is the Pbcn structure, or the tetragonal one where the antipolar shift vanishes.", "no_band_to_a_reversed_state": "In r²SCAN+rVV10 the reversed state relaxed to a structure nearer to the tetragonal phase. It ended 0.24 Å rms from the pure tetragonal phase, with 0 atoms over 0.7 Å from its sites, and 5% of the way to the antipolar phase."}, "across the cation planes": {"motion": "The threefold oxygens go on through a plane of cations, by the Pbcm structure. That moves charge the opposite way to the other two routes.", "barrier_meV_per_formula_unit": {"r²SCAN+rVV10": 128.3, "HSE06": 160.9}, "polarisation_uC_per_cm2": {"r²SCAN+rVV10": 82.6}, "steepest_slope_as_a_field_there_and_back_MV_per_cm": {"r²SCAN+rVV10": [28.7, 16.1]}, "reversed_state's_energy_meV_per_formula_unit": {"r²SCAN+rVV10": -17.8}, "r²SCAN+rVV10": {"polarisation_normal_to_the_film_uC_per_cm2": 49.6, "anions'_mean_travel_against_the_cations_A": 0.847, "effective_charge_of_an_anion_over_that_travel_e": -2.02, "images": {"charge_switched_uC_per_cm2": [0.0, 8.9, 19.0, 29.4, 44.2, 60.0, 80.8, 97.4, 115.1, 130.4, 144.9, 155.9, 165.1], "energy_meV_per_formula_unit": [0.0, 5.3, 48.4, 73.5, 100.5, 118.0, 128.3, 119.3, 89.2, 46.9, 5.8, -12.0, -17.8], "largest_force_left_eV_per_A": 0.04}}, "top": {"r²SCAN+rVV10": {"a_b_c_A": [5.26, 4.983, 4.992], "angles_deg": [89.2, 89.0, 88.9], "volume_per_cation_site_A3": 32.69, "by_element": {"Si": {"coordination": 4.4, "bond_A": 1.708, "bader_charge_e": 3.29}, "Zr": {"coordination": 6.2, "bond_A": 2.125, "bader_charge_e": 2.67}, "O": {"coordination": 2.8, "bond_A": 2.06, "bader_charge_e": -1.35}}, "mean_anion_shifts_from_fluorite_A": {"tetragonal_along_a": 0.376, "polar_along_c": 0.621, "antipolar_along_c": 0.587}, "mean_stress_in_the_plane_GPa": -3.2}, "gap_eV": {"r²SCAN+rVV10": 4.31, "HSE06": 5.38}}}}, "lowest_free_path_found": {"search": "PET-MAD relaxed 2 paths, towards 1 reversed state. The one that was kept, by its r²SCAN+rVV10 top, began as the route across the cation planes, taken by single rows of oxygen. It has 14 high summits in PET-MAD, of which r²SCAN+rVV10 refined 2.", "barrier_meV_per_formula_unit": {"r²SCAN+rVV10": 51.9, "r²SCAN": 64.5, "HSE06": 73.9}, "PET-MAD": {"deepest_well_on_the_way_under_both_polar_states_meV_per_formula_unit": 8}, "r²SCAN+rVV10": {"barrier_eV_per_cell": 1.66, "barrier_over_the_lowest_uniform_one": 0.4, "rows_of_oxygen_at_the_top": {"under a fifth of the way": 0, "on their way": 4, "over four fifths of the way": 4}}, "top": {"r²SCAN+rVV10": {"a_b_c_A": [5.235, 4.978, 5.062], "angles_deg": [88.5, 88.5, 89.3], "volume_per_cation_site_A3": 32.96, "by_element": {"Si": {"coordination": 4.6, "bond_A": 1.757, "bader_charge_e": 3.28}, "Zr": {"coordination": 6.6, "bond_A": 2.136, "bader_charge_e": 2.68}, "O": {"coordination": 3.1, "bond_A": 2.085, "bader_charge_e": -1.36}}, "mean_anion_shifts_from_fluorite_A": {"tetragonal_along_a": 0.343, "polar_along_c": 0.748, "antipolar_along_c": 0.729}, "mean_stress_in_the_plane_GPa": -1.9}, "gap_eV": {"r²SCAN+rVV10": 4.21, "HSE06": 5.32}}}, "changes": {"from": "ZrO2 with Si on 6.25% of the cation sites, as a (111) film at 0% biaxial strain", "the barrier to uniform reversal across the cation planes, in meV per formula unit": {"r²SCAN+rVV10": -44.0, "HSE06": -41.1, "methods_agree_on_the_sign": "yes among these, but the polar phase isn't kept in PBEsol and LDA, and there is no value in r²SCAN"}, "the barrier on the lowest free path found, in meV per formula unit": {"r²SCAN+rVV10": 47.4, "HSE06": 68.5, "methods_agree_on_the_sign": "yes among these, but the polar phase isn't kept in PBEsol and LDA, and there is no value in r²SCAN", "note": "The other case's record lists a doubt on this. The two paths lead to different reversed states, by different routes, which the methods can rank differently."}, "the polarisation that reverses across the cation planes, in μC/cm²": {"r²SCAN+rVV10": 3.0}}, "r²SCAN+rVV10_structure_at_the_top_across_the_cation_planes": {"cell_A": [[10.519, 0.07, 0.064], [0.12, 9.965, 0.064], [0.12, 0.07, 9.983]], "fractional_positions": {"Si": "0.0225 0.9799 0.8835; 0.1865 0.5058 0.2195", "Zr": "0.0184 0.0119 0.4763; 0.9843 0.2250 0.2149; 0.9817 0.2458 0.7276; 0.0159 0.5062 0.9710; 0.0149 0.5077 0.4903; 0.9886 0.7479 0.2382; 0.9820 0.7321 0.7252; 0.2335 0.0169 0.2313; 0.2444 0.0107 0.7271; 0.2612 0.2372 0.9668; 0.2643 0.2436 0.4831; 0.2335 0.5060 0.7281; 0.2699 0.7401 0.9770; 0.2731 0.7358 0.4771; 0.5152 0.0177 0.9872; 0.5168 0.0167 0.4716; 0.4780 0.2603 0.2258; 0.4876 0.2404 0.7300; 0.5155 0.5131 0.9736; 0.5158 0.5175 0.4661; 0.4858 0.7390 0.2152; 0.4843 0.7459 0.7190; 0.7339 0.0165 0.2260; 0.7338 0.0120 0.7225; 0.7682 0.2364 0.9729; 0.7657 0.2419 0.4750; 0.7441 0.5205 0.2230; 0.7303 0.5096 0.7300; 0.7685 0.7460 0.9676; 0.7659 0.7426 0.4721", "O": "0.1385 0.1595 0.1086; 0.1200 0.1602 0.3601; 0.1271 0.1425 0.6080; 0.1088 0.1320 0.8560; 0.0530 0.4210 0.2050; 0.1907 0.4217 0.5200; 0.0428 0.4351 0.7301; 0.1921 0.4218 0.9441; 0.1403 0.6272 0.1062; 0.1389 0.6138 0.3438; 0.1230 0.6547 0.5978; 0.1212 0.6520 0.8527; 0.0531 0.9299 0.2321; 0.1977 0.9223 0.4454; 0.0484 0.9275 0.7160; 0.1700 0.9195 0.9327; 0.3719 0.1136 0.1015; 0.3711 0.1131 0.3458; 0.3770 0.1035 0.5972; 0.3754 0.0963 0.8505; 0.2917 0.3847 0.2274; 0.4410 0.3321 0.4546; 0.3010 0.3125 0.7289; 0.4403 0.3272 0.9728; 0.3881 0.6103 0.0925; 0.3849 0.6216 0.3488; 0.3757 0.5941 0.5989; 0.3719 0.6044 0.8461; 0.3024 0.8329 0.1898; 0.4455 0.8319 0.4876; 0.2977 0.8219 0.7055; 0.4392 0.8366 0.9546; 0.6195 0.1631 0.1008; 0.6232 0.1587 0.3451; 0.6225 0.1549 0.5963; 0.6255 0.1452 0.8510; 0.5611 0.4364 0.2207; 0.6950 0.4269 0.4729; 0.5505 0.4255 0.7297; 0.6977 0.4262 0.9655; 0.6338 0.6555 0.0957; 0.6305 0.6566 0.3475; 0.6239 0.6485 0.5984; 0.6232 0.6552 0.8484; 0.5501 0.9314 0.2196; 0.6971 0.9312 0.4708; 0.5549 0.9299 0.7129; 0.6928 0.9281 0.9846; 0.8652 0.1066 0.1061; 0.8755 0.1019 0.3557; 0.8742 0.0997 0.6049; 0.8856 0.0795 0.8553; 0.8119 0.3339 0.2201; 0.9444 0.3248 0.4936; 0.7961 0.3154 0.7293; 0.9451 0.3209 0.9548; 0.8851 0.6189 0.0980; 0.8812 0.5965 0.3530; 0.8704 0.6010 0.6031; 0.8722 0.5991 0.8507; 0.8085 0.8266 0.2384; 0.9518 0.8191 0.4663; 0.8003 0.8233 0.7210; 0.9463 0.8434 0.9406"}}, "notes_on_the_results": {"doubts": ["The cell that is listed as the polar phase is strongly distorted, and lies 26% of the way to the tetragonal phase. The other energies count from it.", "In PBEsol, the polar phase relaxed to a structure nearer to the tetragonal phase. It ended 0.26 Å rms from the pure tetragonal phase, with 0 atoms over 0.7 Å from its sites, and 10% of the way to the antipolar phase.", "In LDA, the polar phase relaxed to a structure nearer to the tetragonal phase. It ended 0.23 Å rms from the pure tetragonal phase, with 0 atoms over 0.7 Å from its sites, and 7% of the way to the monoclinic phase.", "In r²SCAN, the reversed state of the route across the cation planes distorted past our own limits for counting it as that phase, or changed its variant. It ended 0.27 Å rms from the pure polar phase, with 3 atoms over 0.7 Å from its sites, and 23% of the way to the monoclinic phase."]}, "run_times": ["tighter r²SCAN+rVV10 relaxations of the phases in our DFT code, 6 runs (96 atoms): 55 to 234 s each on 8 vCPUs (Intel Xeon).", "one route's r²SCAN+rVV10 relaxations and elastic bands in our DFT code, with starts and steps from PET-MAD, 3 runs (96 atoms): 521 to 1,894 s each on 8 vCPUs (Intel Xeon).", "a search for paths with PET-MAD, and its r²SCAN+rVV10 saddles in our DFT code, 2 runs (96 atoms): 964 to 1,419 s each on 16 vCPUs (AMD EPYC, Intel Xeon).", "r²SCAN+rVV10 single points in our DFT code, with a search for lower electronic states and Bader charges (96 atoms): 2,041 s on 8 vCPUs (Intel Xeon).", "the phases, bands and saddle relaxed again in r²SCAN, in our DFT code, with steps from PET-MAD (96 atoms): 1,035 s on 8 vCPUs (Intel Xeon).", "tighter r²SCAN relaxations of the phases in our DFT code (96 atoms): 237 s on 8 vCPUs (Intel Xeon).", "r²SCAN single points in our DFT code, with a search for lower electronic states (96 atoms): 509 s on 8 vCPUs (Intel Xeon).", "the phases, bands and saddle relaxed again in PBEsol, in our DFT code, with steps from PET-MAD (96 atoms): 463 s on 8 vCPUs (Intel Xeon).", "tighter PBEsol relaxations of the phases in our DFT code (96 atoms): 107 s on 8 vCPUs (Intel Xeon).", "PBEsol single points in our DFT code, with a search for lower electronic states (96 atoms): 62 s on 8 vCPUs (Intel Xeon).", "the phases, bands and saddle relaxed again in LDA, in our DFT code, with steps from PET-MAD (96 atoms): 377 s on 8 vCPUs (AMD EPYC).", "tighter LDA relaxations of the phases in our DFT code (96 atoms): 110 s on 8 vCPUs (AMD EPYC).", "LDA single points in our DFT code, with a search for lower electronic states (96 atoms): 76 s on 8 vCPUs (Intel Xeon).", "HSE06 single points in our DFT code, with a search for lower electronic states (96 atoms): 1,533 s on 16 vCPUs (AMD EPYC).", "r²SCAN+rVV10 single points in our DFT code, with a search for lower electronic states and Berry phases (96 atoms): 1,088 s on 8 vCPUs (Intel Xeon)."]}